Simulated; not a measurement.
{"formula": "Y2RhPt", "space_group": "Fm-3m", "property": "relaxed structure and formation energy", "method": {"name": "r²SCAN", "program": "our DFT code", "known_error": "On alloys and other crystals with few anions or none in our tests, it missed measured formation enthalpies by 0.05 eV per atom and volumes by 1.5% on average. Its competing phases and elements may have used any of our builds. Put on one zero, their energies agreed within 0.13 meV per atom in nine of ten, but about one magnetic run in fifty ended in another state."}, "notes": ["A learned potential took the relaxation's first steps, and DFT finished it. No distortion of lower symmetry was looked for, except any that an order of spins or orbitals brings, so the crystal may be unstable against one.", "The values with spin–orbit coupling rest on a further run, with no atom moved. All the others leave it out. In our tests on six compounds, our DFT code and VASP differed by 0.01 eV per atom on average in the coupling's effect on the formation energy.", "The hull is built from a list of measured and predicted phases of these elements, in the same method. Most of those were relaxed by a learned potential and then loosely by DFT, which in a few left the potential's cell as it was.", "In our tests the cohesive energies of 22 transition metals missed by 0.4 eV per atom on average, and a compound carries its elements' errors in proportion.", "The states at the Fermi level are averaged over about 0.1 eV.", "The formation energy is relative to hcp Y (ferromagnetic in r²SCAN, unlike the real metal; the moments lower that metal by about 40 meV per Y atom), fcc Rh and fcc Pt."], "values": {"formation_energy_eV_per_atom": -1.07, "energy_above_hull_meV_per_atom": 43, "cohesive_energy_eV_per_atom": 5.91, "band_gap_eV": 0.0, "states_at_fermi_level_per_eV_per_atom": 0.43, "unenhanced_sommerfeld_coefficient_mJ_per_K2_per_mol_of_atoms": 1.02, "density_g_per_cm3": 9.63, "volume_Å3_per_atom": 20.52, "magnetic_order": "none", "formation_energy_with_spin_orbit_eV_per_atom": -1.051, "band_gap_with_spin_orbit_eV": 0.0, "states_at_fermi_level_with_spin_orbit_per_eV_per_atom": 0.46, "dimensions_of_bonding": 3, "is_polar": false, "nearest_neighbours_Å": {"Y–Pt": 2.99, "Y–Rh": 2.99}, "neighbours": {"Y": "4 Rh at 2.99 Å, 4 Pt at 2.99 Å and 6 Y at 3.45 Å", "Rh": "8 Y at 2.99 Å and 6 Pt at 3.45 Å", "Pt": "8 Y at 2.99 Å and 6 Rh at 3.45 Å"}, "lowest_mixture_of_other_formulas": [{"formula": "YPt", "space_group": "Pnma", "share_of_atoms": 0.5, "formation_energy_eV_per_atom": -1.351, "structure_is_from": "the Materials Project"}, {"formula": "YRh", "space_group": "Pm-3m", "share_of_atoms": 0.5, "formation_energy_eV_per_atom": -0.874, "structure_is_from": "the Materials Project"}], "energy_above_that_mixture_meV_per_atom": 43}, "structure": {"cell": {"a": 6.899}, "sites": [["Y", "8c", 0.25, 0.25, 0.25], ["Rh", "4a", 0, 0, 0], ["Pt", "4b", 0.5, 0.5, 0.5]], "relaxed_in": "r²SCAN", "before_relaxation": {"source": "a calculated one from the Alexandria database", "space_group": "Fm-3m", "cell": {"a": 6.941}, "sites": [["Y", "8c", 0.25, 0.25, 0.25], ["Rh", "4a", 0, 0, 0], ["Pt", "4b", 0.5, 0.5, 0.5]]}}, "notes_on_the_results": {"notes": ["Another structure of this formula, one from Alexandria in space group Amm2, lies 17 meV per atom below the crystal. That structure has a formation energy of −1.087 eV per atom and 21.6 Å³ per atom, and is listed with 4 atoms in its primitive cell. On its own mesh of k-points, that structure's gap is zero in r²SCAN.", "The relaxed crystal is itself among the listed phases, one built by analogy with a form of Pm₂RhPt.", "No lower state came from starting with parallel or opposed spins."]}, "run_times": {"relaxation_and_ground_state": ["The learned potential PET-MAD, first guess at the structure, which DFT may not use (4 atoms): 16 s on 4 vCPUs (Intel Xeon).", "Our DFT code, r²SCAN single point, 9 runs: from 5 s (4 atoms, 7×7×7 k-mesh, light settings) to 21 s (8 atoms, 256 k-points, spin-polarised, light settings) on 4 vCPUs (Intel Xeon), summing to 82 s.", "Our DFT code, r²SCAN relaxation, 2 runs (4 atoms): 7 s (8×8×8 k-mesh, 3 steps) and 14 s (14×14×14 k-mesh, 4 steps) on 4 vCPUs (Intel Xeon).", "Our DFT code, r²SCAN single point with band energies (4 atoms, 8×8×8 k-mesh, bands at 108 k-points): 16 s on 4 vCPUs (Intel Xeon).", "Our DFT code, r²SCAN single point with density of states (4 atoms, 12×12×12 k-mesh): 11 s on 4 vCPUs (Intel Xeon).", "Our DFT code, r²SCAN+SOC single point with density of states (4 atoms, 12×12×12 k-mesh): 16 s on 16 vCPUs (Intel Xeon).", "Together these used 14 vCPU-minutes."]}}